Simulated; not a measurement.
{"material": "amorphous Hf₀.₉Sr₀.₁O₁.₆₃N₀.₁₈ on 4H-SiC", "family": "amorphous insulators on GaN and silicon carbide", "design": {"channel": "4H-SiC", "host": "Hf", "guest": "Sr", "share": 0.1, "nitrogen": 0.1}, "what": "one periodic stack of amorphous Hf₀.₉Sr₀.₁O₁.₆₃N₀.₁₈ and 4H-SiC(0001), with two interfaces", "formula": "Hf31Sr3C120H24N8O65Si120", "method": "Quenched from the melt with the learned potential PET-MAD, and partly relaxed in r²SCAN with the channel's inner planes held. The barriers use this stack's line-up, HSE06 edges for the channel, and dielectric-dependent PBE0 edges for the vibrating glass. The channel is two mirrored halves, whose backs are capped with hydrogen and face each other across a gap.", "check_against_measurements": {"summary": "Barriers for holes were compared with 18 photoemission values from three groups, mostly of simple oxides on GaN. A change of insulator within one group's values was 0.63 eV off, against 1.03 eV for predicting no change, but among the metal oxides alone it was hardly better than predicting no change. Barriers for electrons failed the same check (1.6 eV off, no better than no change), and oxynitrides, the interface's own dipole and the other properties are unchecked.", "properties": {"barrier for holes": {"bar": "missed, with an error in a change of 0.63 eV, where 0.5 was allowed and predicting no change gives 1.03", "least_change_taken_as_resolved": "0.65 eV"}}, "failed": {"barrier for electrons": "an error in a change of 1.63 eV, against a bar of 0.50 and 1.60 for predicting no change"}}, "known_limit": "Against 12 measured cases on GaN and SiC, ten of this method's conduction edges were within about 0.8 eV, as often high as low. MgO's was about 3 eV too low, and that of an oxide of Al and Ti 1.5 eV too high. So a change in the barrier for electrons between insulators was no better than predicting none.", "caveats": ["By our own rule, a cell is partly crystallised if its cations' strongest Bragg peak is over half a perfect crystal's. Glassy ones have 0.15 to 0.4 of it, and some lie between.", "The hybrid's gaps of these glasses can miss those of real films by about 2 eV either way. Silica's is 9.9 eV against a measured 8.9 (Afanas'ev and Stesmans, 2000), and MgO's barriers on GaN are 2.3 eV for holes and 0.1 for electrons, against a measured 1.2 and 2.8 (Supardan and colleagues, 2019)."], "against_photoemission": "This very pair wasn't compared. In the check's HfO₂ on 4H-SiC, the insulator's conduction edge over the channel's valence edge is 0.23 eV above one group's measured value, and the barrier for holes is 0.57 eV above one group's measured value. Nitrogen moves the valence edge, and this design may miss by another amount.", "quench_ps": 13.8, "partly_crystallised": false, "strongest_bragg_peak_of_the_cations": 0.379, "barriers_ev": {"electrons": 0.056, "holes": 2.089}, "r2scan_gap_at_one_k_point_ev": 2.403, "largest_force_left_ev_angstrom": 0.089, "structure_from_learned_potential": {"lattice_angstrom": [[9.228, 5.328, 0.0], [-9.228, 5.328, 0.0], [0.0, 0.0, 44.051]], "sites_fractional": [["Si", 0.9994, 0.5027, 0.6207], ["Si", 0.1681, 0.8375, 0.6236], ["Si", 0.999, 0.0007, 0.6217], ["Si", 0.1654, 0.3355, 0.6214], ["Si", 0.3332, 0.6691, 0.6229], ["Si", 0.3374, 0.1703, 0.623], ["Si", 0.4987, 0.5036, 0.6227], ["Si", 0.6647, 0.835, 0.6216], ["Si", 0.5007, 0.0025, 0.6221], ["Si", 0.6681, 0.3385, 0.6222], ["Si", 0.835, 0.6695, 0.6222], ["Si", 0.8332, 0.167, 0.6213], ["C", 0.1676, 0.67, 0.6084], ["C", 0.3345, 0.0035, 0.6079], ["C", 0.1675, 0.1684, 0.6087], ["C", 0.3323, 0.5015, 0.6082], ["C", 0.4988, 0.8348, 0.6078], ["C", 0.5006, 0.3376, 0.6081], ["C", 0.6657, 0.6677, 0.6084], ["C", 0.8334, 0.0011, 0.6075], ["C", 0.6681, 0.1701, 0.6084], ["C", 0.8333, 0.5028, 0.6073], ["C", 0.0009, 0.8363, 0.6078], ["C", 0.9996, 0.3341, 0.6072], ["Si", 0.1672, 0.6677, 0.5653], ["Si", 0.3334, 0.0006, 0.5653], ["Si", 0.1669, 0.1666, 0.5652], ["Si", 0.3332, 0.5002, 0.5651], ["Si", 0.4993, 0.8334, 0.5651], ["Si", 0.5001, 0.3342, 0.5652], ["Si", 0.6664, 0.6666, 0.5652], ["Si", 0.8334, 0.0001, 0.5647], ["Si", 0.6668, 0.1673, 0.5651], ["Si", 0.8331, 0.5005, 0.5648], ["Si", 0.0004, 0.8339, 0.5651], ["Si", 1.0, 0.3333, 0.5646], ["C", 0.1667, 0.5, 0.5508], ["C", 0.3333, 0.8333, 0.5508], ["C", 0.1667, 1.0, 0.5508], ["C", 0.3333, 0.3333, 0.5508], ["C", 0.5, 0.6667, 0.5508], ["C", 0.5, 0.1667, 0.5508], ["C", 0.6667, 0.5, 0.5508], ["C", 0.8333, 0.8333, 0.5508], ["C", 0.6667, 1.0, 0.5508], ["C", 0.8333, 0.3333, 0.5508], ["C", 0.0, 0.6667, 0.5508], ["C", 0.0, 0.1667, 0.5508], ["Si", 0.1667, 0.5, 0.5078], ["Si", 0.3333, 0.8333, 0.5078], ["Si", 0.1667, 1.0, 0.5078], ["Si", 0.3333, 0.3333, 0.5078], ["Si", 0.5, 0.6667, 0.5078], ["Si", 0.5, 0.1667, 0.5078], ["Si", 0.6667, 0.5, 0.5078], ["Si", 0.8333, 0.8333, 0.5078], ["Si", 0.6667, 1.0, 0.5078], ["Si", 0.8333, 0.3333, 0.5078], ["Si", 0.0, 0.6667, 0.5078], ["Si", 0.0, 0.1667, 0.5078], ["C", 0.1667, 0.6667, 0.4935], ["C", 0.3333, 0.0, 0.4935], ["C", 0.1667, 0.1667, 0.4935], ["C", 0.3333, 0.5, 0.4935], ["C", 0.5, 0.8333, 0.4935], ["C", 0.5, 0.3333, 0.4935], ["C", 0.6667, 0.6667, 0.4935], ["C", 0.8333, 0.0, 0.4935], ["C", 0.6667, 0.1667, 0.4935], ["C", 0.8333, 0.5, 0.4935], ["C", 0.0, 0.8333, 0.4935], ["C", 0.0, 0.3333, 0.4935], ["Si", 0.1667, 0.6667, 0.4506], ["Si", 0.3333, 0.0, 0.4506], ["Si", 0.1667, 0.1667, 0.4506], ["Si", 0.3333, 0.5, 0.4506], ["Si", 0.5, 0.8333, 0.4506], ["Si", 0.5, 0.3333, 0.4506], ["Si", 0.6667, 0.6667, 0.4506], ["Si", 0.8333, 0.0, 0.4506], ["Si", 0.6667, 0.1667, 0.4506], ["Si", 0.8333, 0.5, 0.4506], ["Si", 0.0, 0.8333, 0.4506], ["Si", 0.0, 0.3333, 0.4506], ["C", 1.0, 0.5, 0.4365], ["C", 0.1667, 0.8333, 0.4365], ["C", 0.0, 0.0, 0.4365], ["C", 0.1667, 0.3333, 0.4365], ["C", 0.3333, 0.6667, 0.4365], ["C", 0.3333, 0.1667, 0.4365], ["C", 0.5, 0.5, 0.4365], ["C", 0.6667, 0.8333, 0.4365], ["C", 0.5, 1.0, 0.4365], ["C", 0.6667, 0.3333, 0.4365], ["C", 0.8333, 0.6667, 0.4365], ["C", 0.8333, 0.1667, 0.4365], ["Si", 1.0, 0.5, 0.3935], ["Si", 0.1667, 0.8333, 0.3935], ["Si", 0.0, 0.0, 0.3935], ["Si", 0.1667, 0.3333, 0.3935], ["Si", 0.3333, 0.6667, 0.3935], ["Si", 0.3333, 0.1667, 0.3935], ["Si", 0.5, 0.5, 0.3935], ["Si", 0.6667, 0.8333, 0.3935], ["Si", 0.5, 1.0, 0.3935], ["Si", 0.6667, 0.3333, 0.3935], ["Si", 0.8333, 0.6667, 0.3935], ["Si", 0.8333, 0.1667, 0.3935], ["C", 0.1667, 0.6667, 0.3792], ["C", 0.3333, 0.0, 0.3792], ["C", 0.1667, 0.1667, 0.3792], ["C", 0.3333, 0.5, 0.3792], ["C", 0.5, 0.8333, 0.3792], ["C", 0.5, 0.3333, 0.3792], ["C", 0.6667, 0.6667, 0.3792], ["C", 0.8333, 0.0, 0.3792], ["C", 0.6667, 0.1667, 0.3792], ["C", 0.8333, 0.5, 0.3792], ["C", 0.0, 0.8333, 0.3792], ["C", 0.0, 0.3333, 0.3792], ["H", 0.1667, 0.6667, 0.3549], ["H", 0.3333, 0.0, 0.3549], ["H", 0.1667, 0.1667, 0.3549], ["H", 0.3333, 0.5, 0.3549], ["H", 0.5, 0.8333, 0.3549], ["H", 0.5, 0.3333, 0.3549], ["H", 0.6667, 0.6667, 0.3549], ["H", 0.8333, 0.0, 0.3549], ["H", 0.6667, 0.1667, 0.3549], ["H", 0.8333, 0.5, 0.3549], ["H", 0.0, 0.8333, 0.3549], ["H", 0.0, 0.3333, 0.3549], ["Si", 0.9974, 0.4979, 0.0001], ["Si", 0.1715, 0.8315, 0.9998], ["Si", 0.0096, 0.0052, 0.998], ["Si", 0.1691, 0.3349, 0.0003], ["Si", 0.3289, 0.6658, 0.0022], ["Si", 0.3343, 0.1617, 0.999], ["Si", 0.4973, 0.5038, 0.0001], ["Si", 0.6619, 0.8317, 0.0001], ["Si", 0.502, 0.0036, 0.9998], ["Si", 0.6659, 0.3351, 0.999], ["Si", 0.8312, 0.6671, 0.9984], ["Si", 0.8347, 0.1621, 0.9983], ["C", 0.1628, 0.6641, 0.0151], ["C", 0.334, 0.999, 0.0146], ["C", 0.1712, 0.1684, 0.0141], ["C", 0.3324, 0.5014, 0.0153], ["C", 0.4978, 0.8345, 0.0145], ["C", 0.4983, 0.3331, 0.0129], ["C", 0.6668, 0.6677, 0.0143], ["C", 0.8356, 0.9967, 0.0129], ["C", 0.6696, 0.1693, 0.0133], ["C", 0.8319, 0.5008, 0.0135], ["C", 0.0024, 0.8335, 0.0118], ["C", 0.9997, 0.3317, 0.0135], ["Si", 0.1657, 0.6662, 0.0576], ["Si", 0.3333, 1.0, 0.0572], ["Si", 0.1674, 0.1667, 0.0569], ["Si", 0.3332, 0.5, 0.0576], ["Si", 0.4998, 0.8338, 0.0573], ["Si", 0.4993, 0.3329, 0.0566], ["Si", 0.6671, 0.667, 0.057], ["Si", 0.834, 0.9994, 0.0564], ["Si", 0.6675, 0.1675, 0.0566], ["Si", 0.8328, 0.5001, 0.0568], ["Si", 1.0, 0.8334, 0.0562], ["Si", 0.9998, 0.3329, 0.0567], ["C", 0.1667, 0.5, 0.0713], ["C", 0.3333, 0.8333, 0.0713], ["C", 0.1667, 1.0, 0.0713], ["C", 0.3333, 0.3333, 0.0713], ["C", 0.5, 0.6667, 0.0713], ["C", 0.5, 0.1667, 0.0713], ["C", 0.6667, 0.5, 0.0713], ["C", 0.8333, 0.8333, 0.0713], ["C", 0.6667, 1.0, 0.0713], ["C", 0.8333, 0.3333, 0.0713], ["C", 0.0, 0.6667, 0.0713], ["C", 0.0, 0.1667, 0.0713], ["Si", 0.1667, 0.5, 0.1143], ["Si", 0.3333, 0.8333, 0.1143], ["Si", 0.1667, 1.0, 0.1143], ["Si", 0.3333, 0.3333, 0.1143], ["Si", 0.5, 0.6667, 0.1143], ["Si", 0.5, 0.1667, 0.1143], ["Si", 0.6667, 0.5, 0.1143], ["Si", 0.8333, 0.8333, 0.1143], ["Si", 0.6667, 1.0, 0.1143], ["Si", 0.8333, 0.3333, 0.1143], ["Si", 0.0, 0.6667, 0.1143], ["Si", 0.0, 0.1667, 0.1143], ["C", 0.1667, 0.6667, 0.1286], ["C", 0.3333, 0.0, 0.1286], ["C", 0.1667, 0.1667, 0.1286], ["C", 0.3333, 0.5, 0.1286], ["C", 0.5, 0.8333, 0.1286], ["C", 0.5, 0.3333, 0.1286], ["C", 0.6667, 0.6667, 0.1286], ["C", 0.8333, 0.0, 0.1286], ["C", 0.6667, 0.1667, 0.1286], ["C", 0.8333, 0.5, 0.1286], ["C", 0.0, 0.8333, 0.1286], ["C", 0.0, 0.3333, 0.1286], ["Si", 0.1667, 0.6667, 0.1715], ["Si", 0.3333, 0.0, 0.1715], ["Si", 0.1667, 0.1667, 0.1715], ["Si", 0.3333, 0.5, 0.1715], ["Si", 0.5, 0.8333, 0.1715], ["Si", 0.5, 0.3333, 0.1715], ["Si", 0.6667, 0.6667, 0.1715], ["Si", 0.8333, 0.0, 0.1715], ["Si", 0.6667, 0.1667, 0.1715], ["Si", 0.8333, 0.5, 0.1715], ["Si", 0.0, 0.8333, 0.1715], ["Si", 0.0, 0.3333, 0.1715], ["C", 1.0, 0.5, 0.1856], ["C", 0.1667, 0.8333, 0.1856], ["C", 0.0, 0.0, 0.1856], ["C", 0.1667, 0.3333, 0.1856], ["C", 0.3333, 0.6667, 0.1856], ["C", 0.3333, 0.1667, 0.1856], ["C", 0.5, 0.5, 0.1856], ["C", 0.6667, 0.8333, 0.1856], ["C", 0.5, 1.0, 0.1856], ["C", 0.6667, 0.3333, 0.1856], ["C", 0.8333, 0.6667, 0.1856], ["C", 0.8333, 0.1667, 0.1856], ["Si", 1.0, 0.5, 0.2286], ["Si", 0.1667, 0.8333, 0.2286], ["Si", 0.0, 0.0, 0.2286], ["Si", 0.1667, 0.3333, 0.2286], ["Si", 0.3333, 0.6667, 0.2286], ["Si", 0.3333, 0.1667, 0.2286], ["Si", 0.5, 0.5, 0.2286], ["Si", 0.6667, 0.8333, 0.2286], ["Si", 0.5, 1.0, 0.2286], ["Si", 0.6667, 0.3333, 0.2286], ["Si", 0.8333, 0.6667, 0.2286], ["Si", 0.8333, 0.1667, 0.2286], ["C", 0.1667, 0.6667, 0.2429], ["C", 0.3333, 0.0, 0.2429], ["C", 0.1667, 0.1667, 0.2429], ["C", 0.3333, 0.5, 0.2429], ["C", 0.5, 0.8333, 0.2429], ["C", 0.5, 0.3333, 0.2429], ["C", 0.6667, 0.6667, 0.2429], ["C", 0.8333, 0.0, 0.2429], ["C", 0.6667, 0.1667, 0.2429], ["C", 0.8333, 0.5, 0.2429], ["C", 0.0, 0.8333, 0.2429], ["C", 0.0, 0.3333, 0.2429], ["H", 0.1667, 0.6667, 0.2672], ["H", 0.3333, 0.0, 0.2672], ["H", 0.1667, 0.1667, 0.2672], ["H", 0.3333, 0.5, 0.2672], ["H", 0.5, 0.8333, 0.2672], ["H", 0.5, 0.3333, 0.2672], ["H", 0.6667, 0.6667, 0.2672], ["H", 0.8333, 0.0, 0.2672], ["H", 0.6667, 0.1667, 0.2672], ["H", 0.8333, 0.5, 0.2672], ["H", 0.0, 0.8333, 0.2672], ["H", 0.0, 0.3333, 0.2672], ["O", 0.9974, 0.5012, 0.9625], ["O", 0.0983, 0.8605, 0.8171], ["O", 0.6353, 0.8239, 0.963], ["N", 0.3033, 0.5986, 0.8142], ["O", 0.7258, 0.1762, 0.7729], ["O", 0.563, 0.5977, 0.7904], ["O", 0.3133, 0.658, 0.9645], ["Hf", 0.6975, 0.6965, 0.7452], ["Hf", 0.1588, 0.3729, 0.8075], ["O", 0.6628, 0.3498, 0.6592], ["Hf", 0.1214, 0.8856, 0.8679], ["Sr", 0.2785, 0.1235, 0.7593], ["Hf", 0.4728, 0.2621, 0.8815], ["O", 0.0407, 0.0287, 0.9609], ["O", 0.1325, 0.3783, 0.8531], ["N", 0.0344, 0.0153, 0.8549], ["O", 0.3335, 0.348, 0.7095], ["N", 0.5085, 0.6937, 0.7251], ["O", 0.1558, 0.3323, 0.6599], ["O", 0.1599, 0.492, 0.7112], ["O", 0.5534, 0.2801, 0.7822], ["Hf", 0.925, 0.6411, 0.7996], ["O", 0.2808, 0.5738, 0.9087], ["Hf", 0.8935, 0.1386, 0.7564], ["N", 0.4961, 0.524, 0.9616], ["O", 0.532, 0.1163, 0.8972], ["O", 0.1702, 0.0088, 0.7107], ["Sr", 0.8362, 0.9516, 0.93], ["Hf", 0.5268, 0.8788, 0.7419], ["O", 0.8623, 0.7639, 0.7796], ["Hf", 0.1743, 0.1721, 0.6875], ["N", 0.3097, 0.8172, 0.8553], ["O", 0.5085, 0.1997, 0.7171], ["O", 0.8346, 0.1472, 0.962], ["O", 0.301, 0.31, 0.7988], ["O", 0.9907, 0.4865, 0.6574], ["O", 0.4103, 0.3468, 0.9143], ["Hf", 0.1445, 0.6314, 0.9324], ["O", 0.6692, 0.8444, 0.6583], ["Hf", 0.0384, 0.5297, 0.7431], ["Hf", 0.8807, 0.5007, 0.8652], ["N", 0.1712, 0.8468, 0.6619], ["O", 0.9955, 0.006, 0.6604], ["O", 0.8042, 0.3022, 0.8463], ["O", 0.6509, 0.487, 0.727], ["O", 0.7485, 0.8127, 0.8317], ["O", 0.6422, 0.6729, 0.9086], ["O", 0.6939, 0.883, 0.7731], ["Hf", 0.5263, 0.3602, 0.688], ["O", 0.4898, 0.5042, 0.6612], ["O", 0.2717, 0.0738, 0.896], ["Hf", 0.6839, 0.6536, 0.8642], ["O", 0.6629, 0.3494, 0.9611], ["O", 0.1676, 0.804, 0.9077], ["O", 0.7166, 0.0296, 0.7226], ["Hf", 0.9473, 0.9525, 0.8109], ["O", 0.3274, 0.1381, 0.9606], ["Hf", 0.6824, 0.3185, 0.7449], ["Hf", 0.4724, 0.6739, 0.9359], ["O", 0.4992, 0.0048, 0.6589], ["O", 0.9941, 0.4995, 0.9001], ["O", 0.1141, 0.6852, 0.7746], ["O", 0.3706, 0.8978, 0.7234], ["Sr", 0.7916, 0.2724, 0.9261], ["O", 0.4973, 0.4595, 0.8549], ["O", 0.0394, 0.5959, 0.8336], ["Hf", 0.544, 0.9472, 0.8757], ["O", 0.8137, 0.6573, 0.9607], ["O", 0.1941, 0.8245, 0.9625], ["O", 0.7637, 0.045, 0.8838], ["N", 0.3461, 0.1813, 0.6625], ["O", 0.5133, 0.7283, 0.8599], ["Hf", 0.8066, 0.9687, 0.6892], ["O", 0.4569, 0.8531, 0.9155], ["O", 0.7457, 0.5327, 0.8288], ["O", 0.3402, 0.6602, 0.6597], ["Hf", 0.9807, 0.3411, 0.6851], ["O", 0.9456, 0.1529, 0.8159], ["Hf", 0.9908, 0.7903, 0.6905], ["Hf", 0.5539, 0.7719, 0.8095], ["O", 0.8455, 0.6762, 0.6588], ["O", 0.6866, 0.4325, 0.8932], ["Hf", 0.2864, 0.6087, 0.8626], ["O", 0.9922, 0.1677, 0.7111], ["Hf", 0.6563, 0.1887, 0.8158], ["Hf", 0.3498, 0.9778, 0.9314], ["O", 0.0441, 0.3532, 0.7689], ["O", 0.0512, 0.1854, 0.9067], ["Hf", 0.3626, 0.5553, 0.6942], ["O", 0.0224, 0.0629, 0.7702], ["O", 0.4993, 0.2206, 0.8371], ["O", 0.4982, 0.0166, 0.9631], ["O", 0.8426, 0.1644, 0.6593], ["Hf", 0.6429, 0.5041, 0.9374], ["Hf", 0.9703, 0.1601, 0.8646], ["Hf", 0.3465, 0.9915, 0.6866], ["O", 0.4346, 0.8545, 0.7846], ["Hf", 0.2084, 0.2138, 0.9346], ["O", 0.182, 0.3372, 0.9632], ["Hf", 0.5128, 0.4089, 0.8112], ["Hf", 0.2526, 0.7659, 0.8103], ["N", 0.8361, 0.8274, 0.7138], ["O", 0.8499, 0.4798, 0.7699], ["O", 0.9993, 0.6481, 0.716], ["O", 0.6022, 0.9938, 0.8298], ["O", 0.8635, 0.3414, 0.7213], ["O", 0.9053, 0.7138, 0.8724]]}, "structure_after_r2scan": {"lattice_angstrom": [[9.228, 5.328, 0.0], [-9.228, 5.328, 0.0], [0.0, 0.0, 44.051]], "sites_fractional": [["Si", 0.9989, 0.5016, 0.621], ["Si", 0.168, 0.8361, 0.6239], ["Si", 0.9984, 0.9992, 0.6219], ["Si", 0.1651, 0.3348, 0.6215], ["Si", 0.3333, 0.6678, 0.6229], ["Si", 0.3377, 0.1692, 0.6232], ["Si", 0.499, 0.5029, 0.6227], ["Si", 0.6646, 0.8336, 0.6216], ["Si", 0.5006, 0.001, 0.6222], ["Si", 0.6679, 0.3376, 0.6223], ["Si", 0.835, 0.6684, 0.6223], ["Si", 0.8326, 0.1659, 0.6214], ["C", 0.1673, 0.6685, 0.6086], ["C", 0.3345, 0.0021, 0.6081], ["C", 0.1672, 0.1674, 0.6091], ["C", 0.3324, 0.5005, 0.6083], ["C", 0.4989, 0.8338, 0.6079], ["C", 0.5007, 0.3369, 0.6083], ["C", 0.6662, 0.667, 0.6086], ["C", 0.8331, 0.0001, 0.6077], ["C", 0.6676, 0.1691, 0.6085], ["C", 0.8333, 0.5019, 0.6075], ["C", 0.0009, 0.8352, 0.6081], ["C", 0.9993, 0.3333, 0.6074], ["Si", 0.1671, 0.6675, 0.5654], ["Si", 0.3333, 0.0002, 0.5653], ["Si", 0.1669, 0.1664, 0.5653], ["Si", 0.3332, 0.5, 0.5651], ["Si", 0.4993, 0.8332, 0.5651], ["Si", 0.5, 0.3339, 0.5652], ["Si", 0.6664, 0.6663, 0.5653], ["Si", 0.8333, 0.9998, 0.5648], ["Si", 0.6667, 0.1672, 0.5652], ["Si", 0.8331, 0.5003, 0.5649], ["Si", 0.0004, 0.8337, 0.5652], ["Si", 0.9998, 0.3331, 0.5647], ["C", 0.1667, 0.5, 0.5508], ["C", 0.3333, 0.8333, 0.5508], ["C", 0.1667, 1.0, 0.5508], ["C", 0.3333, 0.3333, 0.5508], ["C", 0.5, 0.6667, 0.5508], ["C", 0.5, 0.1667, 0.5508], ["C", 0.6667, 0.5, 0.5508], ["C", 0.8333, 0.8333, 0.5508], ["C", 0.6667, 1.0, 0.5508], ["C", 0.8333, 0.3333, 0.5508], ["C", 0.0, 0.6667, 0.5508], ["C", 0.0, 0.1667, 0.5508], ["Si", 0.1667, 0.5, 0.5078], ["Si", 0.3333, 0.8333, 0.5078], ["Si", 0.1667, 1.0, 0.5078], ["Si", 0.3333, 0.3333, 0.5078], ["Si", 0.5, 0.6667, 0.5078], ["Si", 0.5, 0.1667, 0.5078], ["Si", 0.6667, 0.5, 0.5078], ["Si", 0.8333, 0.8333, 0.5078], ["Si", 0.6667, 1.0, 0.5078], ["Si", 0.8333, 0.3333, 0.5078], ["Si", 0.0, 0.6667, 0.5078], ["Si", 0.0, 0.1667, 0.5078], ["C", 0.1667, 0.6667, 0.4935], ["C", 0.3333, 0.0, 0.4935], ["C", 0.1667, 0.1667, 0.4935], ["C", 0.3333, 0.5, 0.4935], ["C", 0.5, 0.8333, 0.4935], ["C", 0.5, 0.3333, 0.4935], ["C", 0.6667, 0.6667, 0.4935], ["C", 0.8333, 0.0, 0.4935], ["C", 0.6667, 0.1667, 0.4935], ["C", 0.8333, 0.5, 0.4935], ["C", 0.0, 0.8333, 0.4935], ["C", 0.0, 0.3333, 0.4935], ["Si", 0.1667, 0.6667, 0.4506], ["Si", 0.3333, 0.0, 0.4506], ["Si", 0.1667, 0.1667, 0.4506], ["Si", 0.3333, 0.5, 0.4506], ["Si", 0.5, 0.8333, 0.4506], ["Si", 0.5, 0.3333, 0.4506], ["Si", 0.6667, 0.6667, 0.4506], ["Si", 0.8333, 0.0, 0.4506], ["Si", 0.6667, 0.1667, 0.4506], ["Si", 0.8333, 0.5, 0.4506], ["Si", 0.0, 0.8333, 0.4506], ["Si", 0.0, 0.3333, 0.4506], ["C", 1.0, 0.5, 0.4365], ["C", 0.1667, 0.8333, 0.4365], ["C", 0.0, 0.0, 0.4365], ["C", 0.1667, 0.3333, 0.4365], ["C", 0.3333, 0.6667, 0.4365], ["C", 0.3333, 0.1667, 0.4365], ["C", 0.5, 0.5, 0.4365], ["C", 0.6667, 0.8333, 0.4365], ["C", 0.5, 1.0, 0.4365], ["C", 0.6667, 0.3333, 0.4365], ["C", 0.8333, 0.6667, 0.4365], ["C", 0.8333, 0.1667, 0.4365], ["Si", 1.0, 0.5, 0.3935], ["Si", 0.1667, 0.8333, 0.3935], ["Si", 0.0, 0.0, 0.3935], ["Si", 0.1667, 0.3333, 0.3935], ["Si", 0.3333, 0.6667, 0.3935], ["Si", 0.3333, 0.1667, 0.3935], ["Si", 0.5, 0.5, 0.3935], ["Si", 0.6667, 0.8333, 0.3935], ["Si", 0.5, 1.0, 0.3935], ["Si", 0.6667, 0.3333, 0.3935], ["Si", 0.8333, 0.6667, 0.3935], ["Si", 0.8333, 0.1667, 0.3935], ["C", 0.1667, 0.6667, 0.3792], ["C", 0.3333, 0.0, 0.3792], ["C", 0.1667, 0.1667, 0.3792], ["C", 0.3333, 0.5, 0.3792], ["C", 0.5, 0.8333, 0.3792], ["C", 0.5, 0.3333, 0.3792], ["C", 0.6667, 0.6667, 0.3792], ["C", 0.8333, 0.0, 0.3792], ["C", 0.6667, 0.1667, 0.3792], ["C", 0.8333, 0.5, 0.3792], ["C", 0.0, 0.8333, 0.3792], ["C", 0.0, 0.3333, 0.3792], ["H", 0.1667, 0.6667, 0.3549], ["H", 0.3333, 0.0, 0.3549], ["H", 0.1667, 0.1667, 0.3549], ["H", 0.3333, 0.5, 0.3549], ["H", 0.5, 0.8333, 0.3549], ["H", 0.5, 0.3333, 0.3549], ["H", 0.6667, 0.6667, 0.3549], ["H", 0.8333, 0.0, 0.3549], ["H", 0.6667, 0.1667, 0.3549], ["H", 0.8333, 0.5, 0.3549], ["H", 0.0, 0.8333, 0.3549], ["H", 0.0, 0.3333, 0.3549], ["Si", 0.997, 0.496, 0.0004], ["Si", 0.1706, 0.8291, 0.0001], ["Si", 0.0086, 0.0031, 0.9984], ["Si", 0.1689, 0.3333, 0.0006], ["Si", 0.3284, 0.6636, 0.0023], ["Si", 0.3331, 0.1596, 0.9995], ["Si", 0.4975, 0.5017, 0.0003], ["Si", 0.6609, 0.8297, 0.0001], ["Si", 0.501, 0.0019, 0.9998], ["Si", 0.6656, 0.3332, 0.9994], ["Si", 0.8306, 0.6652, 0.9986], ["Si", 0.8343, 0.1603, 0.9984], ["C", 0.1626, 0.6622, 0.0153], ["C", 0.3333, 0.9971, 0.0147], ["C", 0.1703, 0.1668, 0.0143], ["C", 0.3322, 0.4996, 0.0154], ["C", 0.4972, 0.8331, 0.0144], ["C", 0.4978, 0.3311, 0.0131], ["C", 0.6665, 0.6665, 0.0145], ["C", 0.8346, 0.9948, 0.013], ["C", 0.6692, 0.1674, 0.0132], ["C", 0.8318, 0.4994, 0.0137], ["C", 0.0018, 0.8317, 0.012], ["C", 0.9993, 0.33, 0.0136], ["Si", 0.1656, 0.6657, 0.0577], ["Si", 0.3332, 0.9996, 0.0573], ["Si", 0.1674, 0.1666, 0.0571], ["Si", 0.3331, 0.4997, 0.0576], ["Si", 0.4995, 0.8335, 0.0572], ["Si", 0.4992, 0.3326, 0.0566], ["Si", 0.6669, 0.6668, 0.057], ["Si", 0.8338, 0.9987, 0.0564], ["Si", 0.6674, 0.1671, 0.0565], ["Si", 0.8328, 0.4998, 0.0568], ["Si", 1.0, 0.8329, 0.0562], ["Si", 0.9996, 0.3325, 0.0567], ["C", 0.1667, 0.5, 0.0713], ["C", 0.3333, 0.8333, 0.0713], ["C", 0.1667, 1.0, 0.0713], ["C", 0.3333, 0.3333, 0.0713], ["C", 0.5, 0.6667, 0.0713], ["C", 0.5, 0.1667, 0.0713], ["C", 0.6667, 0.5, 0.0713], ["C", 0.8333, 0.8333, 0.0713], ["C", 0.6667, 1.0, 0.0713], ["C", 0.8333, 0.3333, 0.0713], ["C", 0.0, 0.6667, 0.0713], ["C", 0.0, 0.1667, 0.0713], ["Si", 0.1667, 0.5, 0.1143], ["Si", 0.3333, 0.8333, 0.1143], ["Si", 0.1667, 1.0, 0.1143], ["Si", 0.3333, 0.3333, 0.1143], ["Si", 0.5, 0.6667, 0.1143], ["Si", 0.5, 0.1667, 0.1143], ["Si", 0.6667, 0.5, 0.1143], ["Si", 0.8333, 0.8333, 0.1143], ["Si", 0.6667, 1.0, 0.1143], ["Si", 0.8333, 0.3333, 0.1143], ["Si", 0.0, 0.6667, 0.1143], ["Si", 0.0, 0.1667, 0.1143], ["C", 0.1667, 0.6667, 0.1286], ["C", 0.3333, 0.0, 0.1286], ["C", 0.1667, 0.1667, 0.1286], ["C", 0.3333, 0.5, 0.1286], ["C", 0.5, 0.8333, 0.1286], ["C", 0.5, 0.3333, 0.1286], ["C", 0.6667, 0.6667, 0.1286], ["C", 0.8333, 0.0, 0.1286], ["C", 0.6667, 0.1667, 0.1286], ["C", 0.8333, 0.5, 0.1286], ["C", 0.0, 0.8333, 0.1286], ["C", 0.0, 0.3333, 0.1286], ["Si", 0.1667, 0.6667, 0.1715], ["Si", 0.3333, 0.0, 0.1715], ["Si", 0.1667, 0.1667, 0.1715], ["Si", 0.3333, 0.5, 0.1715], ["Si", 0.5, 0.8333, 0.1715], ["Si", 0.5, 0.3333, 0.1715], ["Si", 0.6667, 0.6667, 0.1715], ["Si", 0.8333, 0.0, 0.1715], ["Si", 0.6667, 0.1667, 0.1715], ["Si", 0.8333, 0.5, 0.1715], ["Si", 0.0, 0.8333, 0.1715], ["Si", 0.0, 0.3333, 0.1715], ["C", 1.0, 0.5, 0.1856], ["C", 0.1667, 0.8333, 0.1856], ["C", 0.0, 0.0, 0.1856], ["C", 0.1667, 0.3333, 0.1856], ["C", 0.3333, 0.6667, 0.1856], ["C", 0.3333, 0.1667, 0.1856], ["C", 0.5, 0.5, 0.1856], ["C", 0.6667, 0.8333, 0.1856], ["C", 0.5, 1.0, 0.1856], ["C", 0.6667, 0.3333, 0.1856], ["C", 0.8333, 0.6667, 0.1856], ["C", 0.8333, 0.1667, 0.1856], ["Si", 1.0, 0.5, 0.2286], ["Si", 0.1667, 0.8333, 0.2286], ["Si", 0.0, 0.0, 0.2286], ["Si", 0.1667, 0.3333, 0.2286], ["Si", 0.3333, 0.6667, 0.2286], ["Si", 0.3333, 0.1667, 0.2286], ["Si", 0.5, 0.5, 0.2286], ["Si", 0.6667, 0.8333, 0.2286], ["Si", 0.5, 1.0, 0.2286], ["Si", 0.6667, 0.3333, 0.2286], ["Si", 0.8333, 0.6667, 0.2286], ["Si", 0.8333, 0.1667, 0.2286], ["C", 0.1667, 0.6667, 0.2429], ["C", 0.3333, 0.0, 0.2429], ["C", 0.1667, 0.1667, 0.2429], ["C", 0.3333, 0.5, 0.2429], ["C", 0.5, 0.8333, 0.2429], ["C", 0.5, 0.3333, 0.2429], ["C", 0.6667, 0.6667, 0.2429], ["C", 0.8333, 0.0, 0.2429], ["C", 0.6667, 0.1667, 0.2429], ["C", 0.8333, 0.5, 0.2429], ["C", 0.0, 0.8333, 0.2429], ["C", 0.0, 0.3333, 0.2429], ["H", 0.1667, 0.6667, 0.2672], ["H", 0.3333, 0.0, 0.2672], ["H", 0.1667, 0.1667, 0.2672], ["H", 0.3333, 0.5, 0.2672], ["H", 0.5, 0.8333, 0.2672], ["H", 0.5, 0.3333, 0.2672], ["H", 0.6667, 0.6667, 0.2672], ["H", 0.8333, 0.0, 0.2672], ["H", 0.6667, 0.1667, 0.2672], ["H", 0.8333, 0.5, 0.2672], ["H", 0.0, 0.8333, 0.2672], ["H", 0.0, 0.3333, 0.2672], ["O", 0.9972, 0.4983, 0.9629], ["O", 0.0906, 0.852, 0.8177], ["O", 0.6334, 0.8197, 0.963], ["N", 0.2963, 0.59, 0.8149], ["O", 0.7235, 0.1689, 0.7733], ["O", 0.5541, 0.5856, 0.7917], ["O", 0.3132, 0.6533, 0.9647], ["Hf", 0.6963, 0.6933, 0.745], ["Hf", 0.1529, 0.3631, 0.8081], ["O", 0.6625, 0.3485, 0.6594], ["Hf", 0.1166, 0.8747, 0.8684], ["Sr", 0.2698, 0.1083, 0.7603], ["Hf", 0.467, 0.2538, 0.8817], ["O", 0.0403, 0.0254, 0.9614], ["O", 0.1287, 0.3695, 0.8538], ["N", 0.0261, 0.0042, 0.8559], ["O", 0.333, 0.347, 0.7092], ["N", 0.5059, 0.688, 0.7256], ["O", 0.1553, 0.3312, 0.6602], ["O", 0.1585, 0.491, 0.7116], ["O", 0.5484, 0.2704, 0.7822], ["Hf", 0.9191, 0.6329, 0.7999], ["O", 0.2785, 0.5655, 0.9091], ["Hf", 0.8938, 0.1372, 0.7555], ["N", 0.4962, 0.5191, 0.9617], ["O", 0.5271, 0.1078, 0.8972], ["O", 0.1706, 0.0077, 0.711], ["Sr", 0.8377, 0.9413, 0.9302], ["Hf", 0.5255, 0.874, 0.7422], ["O", 0.8561, 0.7557, 0.7802], ["Hf", 0.1747, 0.1702, 0.6874], ["N", 0.2986, 0.8067, 0.8562], ["O", 0.5065, 0.1969, 0.7167], ["O", 0.8347, 0.1434, 0.9622], ["O", 0.2943, 0.299, 0.8001], ["O", 0.99, 0.4859, 0.6578], ["O", 0.4104, 0.3405, 0.915], ["Hf", 0.1428, 0.6254, 0.9328], ["O", 0.6682, 0.841, 0.6585], ["Hf", 0.0348, 0.5259, 0.7432], ["Hf", 0.8757, 0.4903, 0.8656], ["N", 0.1712, 0.8475, 0.6624], ["O", 0.9949, 0.0037, 0.6607], ["O", 0.797, 0.2907, 0.8469], ["O", 0.6493, 0.4833, 0.7275], ["O", 0.7414, 0.8034, 0.8323], ["O", 0.6408, 0.6669, 0.9086], ["O", 0.6851, 0.87, 0.7733], ["Hf", 0.5271, 0.3602, 0.688], ["O", 0.4895, 0.5025, 0.6612], ["O", 0.2664, 0.0671, 0.8965], ["Hf", 0.6782, 0.6434, 0.8642], ["O", 0.6629, 0.3473, 0.9615], ["O", 0.1576, 0.7967, 0.9087], ["O", 0.715, 0.0251, 0.7228], ["Hf", 0.9416, 0.9443, 0.8117], ["O", 0.3242, 0.1342, 0.9612], ["Hf", 0.6789, 0.3116, 0.745], ["Hf", 0.4706, 0.6672, 0.9363], ["O", 0.4991, 0.0025, 0.6591], ["O", 0.9933, 0.4928, 0.9], ["O", 0.1084, 0.6782, 0.7753], ["O", 0.3713, 0.8966, 0.7238], ["Sr", 0.78, 0.2565, 0.926], ["O", 0.491, 0.448, 0.8553], ["O", 0.0321, 0.5867, 0.8339], ["Hf", 0.5379, 0.9364, 0.8762], ["O", 0.8121, 0.655, 0.9611], ["O", 0.194, 0.8199, 0.9629], ["O", 0.7573, 0.0351, 0.8853], ["N", 0.3463, 0.1791, 0.6629], ["O", 0.505, 0.7181, 0.8604], ["Hf", 0.8051, 0.9664, 0.6889], ["O", 0.4459, 0.8442, 0.916], ["O", 0.7394, 0.522, 0.8291], ["O", 0.3393, 0.6592, 0.6599], ["Hf", 0.9802, 0.34, 0.6849], ["O", 0.9448, 0.146, 0.8173], ["Hf", 0.9899, 0.7884, 0.6906], ["Hf", 0.5462, 0.7594, 0.8096], ["O", 0.8456, 0.6745, 0.6591], ["O", 0.6826, 0.4223, 0.8935], ["Hf", 0.2767, 0.5976, 0.8634], ["O", 0.9926, 0.1665, 0.7111], ["Hf", 0.6501, 0.1789, 0.816], ["Hf", 0.3451, 0.972, 0.9318], ["O", 0.0403, 0.348, 0.7693], ["O", 0.0484, 0.1779, 0.9071], ["Hf", 0.36, 0.5521, 0.6941], ["O", 0.0168, 0.0574, 0.7707], ["O", 0.4916, 0.2083, 0.8371], ["O", 0.4967, 0.0157, 0.963], ["O", 0.8425, 0.1627, 0.6594], ["Hf", 0.6432, 0.4994, 0.9375], ["Hf", 0.9647, 0.1515, 0.8656], ["Hf", 0.3482, 0.9904, 0.6866], ["O", 0.4289, 0.846, 0.785], ["Hf", 0.2069, 0.21, 0.9351], ["O", 0.1831, 0.3346, 0.9636], ["Hf", 0.5062, 0.3968, 0.8115], ["Hf", 0.2475, 0.7573, 0.8105], ["N", 0.8367, 0.8273, 0.7143], ["O", 0.8452, 0.4729, 0.7701], ["O", 0.996, 0.6467, 0.7168], ["O", 0.5946, 0.9849, 0.8305], ["O", 0.8619, 0.3366, 0.7216], ["O", 0.8987, 0.7024, 0.8727]]}, "definitions": "The barrier for holes is the channel's valence edge less the insulator's, and that for electrons is the insulator's conduction edge less the channel's. By our own rule, the glass's valence edge passes over one filled level for every 20 anions, which in oxides usually puts it 0.2 to 0.7 eV under the highest, and with nitrogen can put it further. Its conduction edge passes over up to as many empty levels that are spread over fewer than ten atoms.", "run_times": ["r²SCAN and HSE06 on the channel's crystal (8 atoms): 8 s on 16 vCPUs (Intel Xeon).", "melt, quench and vibrations of the glass with PET-MAD, 6 runs (101 atoms): 3,575 to 3,692 s each on 4 vCPUs (AMD EPYC).", "r²SCAN relaxation of the glass in the DFT code, 6 runs (101 atoms): 196 to 659 s each on 16 vCPUs (AMD EPYC, Intel Xeon).", "levels of the glass in the DFT code, once with HSE06 and twice with dielectric-dependent PBE0, 6 runs (101 atoms): 480 to 1,556 s each on 16 vCPUs (AMD EPYC, Intel Xeon).", "melt and quench of the insulator on the channel with PET-MAD, 10 runs (275 atoms): 1,076 to 1,880 s each on 16 vCPUs (AMD EPYC).", "r²SCAN relaxation of the stack in the DFT code, 10 runs (371 atoms): 205 to 982 s each on 16 vCPUs (AMD EPYC, Intel Xeon)."]}